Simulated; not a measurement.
{"formula": "CsCdNpI6", "space_group": "C2", "property": "Bader charges", "method": {"name": "r²SCAN+U (U = 1 eV on Np), with Bader's analysis of the density", "program": "our DFT code", "known_error": "In our tests on over 100 crystals, our DFT code's and VASP's mean charges of an element differed by 0.01 e in the median, and by about 0.3 e at most, in perchlorates, where our DFT code's match a calculation with all the electrons."}, "notes": ["A Bader charge is not an oxidation state: in a salt it's usually smaller, and in an alloy it also counts how the atoms share the space.", "Our own script averages the atoms' charges, and gives any maximum of the density on a bond between two like atoms of a non-metal or metalloid to those atoms.", "The values leave out spin–orbit coupling.", "The remaining notes are on the crystal's structure and ground state.", "The ground state's moments on neptunium are the spins alone, without the orbital moments that spin–orbit coupling brings. The real moments on neptunium, and their order, may be quite different, or they may vanish.", "An order of f orbitals can distort a crystal far more here than it really does.", "With spin–orbit coupling a gap in r²SCAN+U is usually too narrow, so it needn't be nearer the real one than the gap without.", "r²SCAN+U can choose the wrong magnetic order, or give one to a crystal that really has none."], "caution": "The crystal's structure or ground state is in some doubt; see the notes after the results.", "structure": {"cell": {"a": 7.979, "b": 13.605, "c": 8.685, "beta": 89.87}, "sites": [["Cs", "2a", 0, 0, 0], ["Cd", "2b", 0, 0.6662, 0.5], ["Np", "2b", 0, 0.3322, 0.5], ["I", "4c", 0.136, 0.5049, 0.2956], ["I", "4c", 0.1754, 0.8152, 0.2986], ["I", "4c", 0.1963, 0.1805, 0.2947]], "relaxed_in": "r²SCAN+U (U = 1 eV on Np)", "starting_structure": "a calculated one from the Alexandria database"}, "values": {"mean_charges_e": {"Cs": 0.86, "Cd": 0.94, "Np": 1.87, "I": -0.61}, "mean_basin_volumes_Å3": {"Cs": 42.1, "Cd": 19.1, "Np": 23.8, "I": 54.0}}, "ground_state": {"method": "r²SCAN+U", "program": "our DFT code", "energy_above_hull_meV_per_atom": 31, "magnetic_order": "ferromagnetic", "kind_of_order_is_decided_in_this_method": false}, "notes_on_the_results": {"notes": ["The basins leave out 13% of the cell, where the density is under 0.001 electrons per bohr³.", "The remaining notes are on the crystal's structure and ground state.", "The magnetic order is undecided, since the lowest states are too close to rank with confidence. The spins lie 7.9 Å or more apart and hardly couple, so they would be paramagnetic at all but the lowest temperatures."]}, "run_times": {"this_property": ["Our DFT code, r²SCAN+U single point with Bader charges (9 atoms, 96 k-points, spin-polarised): 91 s on 16 vCPUs (Intel Xeon)."]}}